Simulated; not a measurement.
{"formula": "KAgHgBr5", "space_group": "C2/c", "property": "electric field gradients and quadrupole couplings", "method": {"name": "r²SCAN+rVV10", "program": "dft", "known_error": "These runs use's own PAW data, which differ from the ground state's."}, "notes": ["The gradients are for atoms at rest. Vzz is the tensor's principal value of largest size. A coupling is the size of eQVzz/h, for the isotope's tabulated quadrupole moment Q (Stone, IAEA, INDC(NDS)-0833, 2021). A site's number counts its element's sites in the structure's order.", "Spin–orbit coupling is left out, which can move the gradients at and beside Hg. In our tests it moved some heavy elements' by next to nothing, and Bi's in Bi₂Se₃ by over half.", "We haven't compared a gradient at Hg with measurement, so the known error doesn't cover it.", "The remaining notes are on the crystal's structure and ground state.", "By the formula's charges, there are holes on its Ag, its Hg or its anions, which r²SCAN+rVV10 may spread too far. So the real crystal may have moments or a gap, as most other salts with such holes do in our calculations."], "caution": "Some of these results are doubtful; see the notes after them.", "structure": {"cell": {"a": 8.462, "b": 13.302, "c": 9.829, "beta": 110.8}, "sites": [["K", "4e", 0, 0.3232, 0.25], ["Ag", "4a", 0, 0, 0], ["Hg", "4e", 0, 0.6636, 0.25], ["Br", "4e", 0, 0.0675, 0.25], ["Br", "8f", 0.0889, 0.2187, 0.58], ["Br", "8f", 0.1795, 0.4707, 0.9477]], "relaxed_in": "r²SCAN+rVV10", "starting_structure": "a calculated one from the Alexandria database"}, "values": {"sites": {"K": {"Vzz_1e21_V_per_m2": 1.17, "asymmetry": 0.93, "isotope": "39K", "quadrupole_coupling_size_MHz": 1.7, "highest_NQR_line_MHz": 0.965}, "Ag": {"Vzz_1e21_V_per_m2": -5.36, "asymmetry": 0.97}, "Hg": {"Vzz_1e21_V_per_m2": 21.8, "asymmetry": 0.2, "Vzz_axis": "at 76° to its shortest bond (to Br)", "isotope": "201Hg", "quadrupole_coupling_size_MHz": 204, "highest_NQR_line_MHz": 103}, "Br1": {"Vzz_1e21_V_per_m2": 50.0, "asymmetry": 0.27, "isotope": "79Br", "quadrupole_coupling_size_MHz": 373, "highest_NQR_line_MHz": 189}, "Br2": {"Vzz_1e21_V_per_m2": 34.3, "asymmetry": 0.05, "isotope": "79Br", "quadrupole_coupling_size_MHz": 256, "highest_NQR_line_MHz": 128}, "Br3": {"Vzz_1e21_V_per_m2": 31.6, "asymmetry": 0.77, "isotope": "79Br", "quadrupole_coupling_size_MHz": 236, "highest_NQR_line_MHz": 129}}}, "ground_state": {"method": "r²SCAN+rVV10", "program": "dft", "energy_above_hull_meV_per_atom": 57, "magnetic_order": "none"}, "notes_on_the_results": {"notes": ["At K, Ag, Br1, Br2 and Br3, a coarser mesh of k-points may change the gradient by up to a quarter, or by 0.04 × 10²¹ V/m² where it is small.", "Where the asymmetry is near 1, Vzz's sign and axis say little."]}, "run_times": {"this_property": ["r²SCAN+rVV10 single point with electric field gradients (16 atoms, 384 k-points): 45 s on 16 vCPUs (Intel Xeon).", "r²SCAN+rVV10 single point with electric field gradients on a coarser k-mesh as a check (16 atoms, 192 k-points): 1.8 min on 4 vCPUs (Intel Xeon).", "Together these used 19 vCPU-minutes."]}}